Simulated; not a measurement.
{"film": "amorphous In–Ga–Zn oxide (In:Ga:Zn = 1:1:2)", "defect": "an oxygen vacancy", "method": "Plane-wave PAW DFT in VASP 6.6.1, with the potentials In_d, Ga_d_GW, Zn, O and H, at 450 eV, in a periodic amorphous cell of about 72 metal atoms, made self-consistent at the one k-point (¼, ¼, ¼). Each run begins with a rough one in PBEsol, which in a charged cell gives a BRMIX warning, as it starts from neutral atoms. Every run is a single point at a structure that r²SCAN relaxed in our DFT code, in a cell that a learned potential had quenched. A defect's structure is a minimum from a search about one site. It needn't be the lowest there, nor its charge the stable one. The cell has one defect for about 100 O, and a uniform background cancels any charge. Its O are matched to the perfect film's by the least movement, which also names any vacant site, and a distance from the defect is from the nearest of that site and its H. The O K edge is the absorption of X-rays by one O's 1s electron, in the dipole approximation, as the mean of three polarisations. The cell is made self-consistent, without spin, with a whole 1s electron or half of one taken from that O and from the cell, in the meta-GGA r²SCAN or LAK. With that density held, the empty levels are found at four special k-points. A line's energy is its level, plus the cost in total energy of the whole hole in the same functional, plus one constant for each method, which puts crystalline ZnO's highest peak at 537.6 eV, the median of seven published spectra, which span 1.1 eV. Lines are Gaussians, 1 eV wide at half height, and there are no vibrations or excitations of a second electron. Everything is for 528 to 548 eV. The edge is where the cross-section first reaches 0.25 Mb, the mean energy is weighted by it, and a peak is a maximum that stands out by 3% of the highest. An initial-state shift is the depth of r²SCAN's 1s level with no hole, less the mean in the perfect cell. For that, the levels of the half of the atoms that lie furthest from the defect are aligned with the perfect cell's. The O is the hydroxyl's, or at a vacancy the one within 4 Å whose level the vacancy changes most, up or down. It's compared with the O at the same site of the perfect film. A film's spectrum would be the mean over all its O. The initial-state shifts aren't corrected for the charged defect's periodic images or background. In, Ga and Zn count as bonded to O within 2.65, 2.35 and 2.5 Å, and to H within 2.45, 2.2 and 2.25, and H to O within 1.3.", "film's_making": "The film is modelled by 8 cubic, periodic and stoichiometric cells of 162 atoms, with no surface and no hydrogen of their own. A learned potential cooled each from a melt, at 30 K/ps from 1,900 to 700 K, at no pressure. Most compositions were cooled more slowly, but those like this one then tend to crystallise. r²SCAN relaxed the cells to zero pressure, though a cube keeps a shear stress of about 1 GPa, and aged them: it put a vacancy (neutral, and +2) or a proton at each O, or a hydride beside each metal atom, relaxed, undid that and relaxed again, and kept any form that was over 0.04 eV lower with no O–O or metal–metal bond. A wider search can still find lower ones. A sputtered or ALD film isn't made so, and its structure may differ.", "known_errors": "At three sites in r²SCAN with a whole hole, a 3×3×3 mesh in place of the four k-points changed the cross-section by 1% on average, and moved the edge and peaks by at most 0.1 eV, though a faint peak can come or go. No larger cell was tried, and no second code has repeated a spectrum.", "lab_check": "Six measured peaks of crystalline β-Ga₂O₃, In₂O₃ and Mg(OH)₂ were compared with our nearest ones. On the scale that we had fixed beforehand, from the highest peaks of ZnO and MgO, r²SCAN's with a whole hole were 1.0 eV off on average, or 30% of the peaks' spacing, which misses our bar of 15%. That matched different peaks of MgO, so after seeing the spectra we set the scale here on ZnO alone. On it the miss is 0.5 eV (15%) with a whole hole in either functional, which is no fresh test. Half a hole does as well on the oxides, but gives no separate first peak in the hydroxide. The heights weren't checked, and we found no measured spectrum of a film like these or of a defect.", "series": "O K edges: oxygen vacancies in amorphous In–Ga–Zn oxide (In:Ga:Zn = 1:1:2)", "cell": {"name": "cell 6, site 156", "atoms_with_no_defect": "In18 Ga18 Zn36 O90", "side_Å": 12.8, "film's_density_g/cm³": 5.67}, "charge": "+2", "metals_about_the_vacant_site_in_the_perfect_film": "Ga2Zn", "atoms_within_4_Å_of_the_defect_or_described_below,_by_their_numbers_in_this_cell,_xyz_in_Å": "the vacant site: 0.00 0.00 0.00; Zn 41: -0.28 0.87 -1.63; O 111: 1.60 1.06 -0.32; O 108: -1.47 1.60 -0.01; O 140: 0.47 -1.03 -1.87; Ga 35: 1.09 1.33 1.42; Zn 63: 0.13 -2.44 -0.54; Zn 61: 2.32 -0.69 -0.89; O 144: 0.17 0.23 2.63; O 95: 1.86 -2.09 0.32; O 153: -2.59 -1.24 -0.08; Ga 21: -2.79 0.50 -0.75; O 137: -2.05 0.46 -2.42; Ga 19: -2.05 -1.89 1.58; O 147: -0.51 -2.86 1.42; O 131: 0.42 3.03 1.41; O 73: 0.56 2.37 -2.46; Ga 31: -1.20 3.35 0.48; Ga 30: 2.06 2.83 -1.36; O 90: 2.66 0.90 2.56; Ga 23: 0.66 -1.28 -3.68", "about_this_form": ["The film doesn't go back once this defect is undone, so its changes include a lasting rearrangement."], "O": "atom 90", "is": "the most changed O within 4 Å", "neighbours_(and_how_many_O_each_metal_has)": "Ga at 1.92 Å (4 O), Ga at 1.99 Å (4 O), In at 2.10 Å (5 O), Zn at 2.32 Å (4 O)", "from_the_defect_Å": 3.8, "in_the_perfect_film": "Ga at 1.81 Å (4 O), Zn at 1.95 Å (4 O), In at 2.05 Å (5 O)", "moved_from_there_Å": 1.13, "initial-state_shift_in_r²SCAN_eV": 1.04, "of_which_the_change_from_the_perfect_film_eV": 1.35, "absorption_in_the_perfect_film": {"cross-section_in_Mb_at_every_0.5_eV_from_528_eV": {"r²SCAN, whole hole": "0.00 0.00 0.00 0.00 0.00 0.02 0.07 0.15 0.28 0.46 0.63 0.63 0.58 0.60 0.67 0.72 0.73 0.73 0.81 0.91 0.91 0.82 0.74 0.78 0.84 0.76 0.60 0.48 0.44 0.44 0.45 0.44 0.40 0.35 0.35 0.36 0.36 0.35 0.35 0.33 0.35", "r²SCAN, half a hole": "0.00 0.00 0.00 0.00 0.01 0.04 0.11 0.20 0.31 0.48 0.60 0.60 0.57 0.58 0.59 0.64 0.69 0.72 0.88 1.04 1.01 0.87 0.87 1.01 1.10 1.01 0.79 0.63 0.59 0.60 0.61 0.57 0.49 0.46 0.46 0.45 0.43 0.41 0.39 0.40 0.42", "LAK, whole hole": "0.00 0.00 0.00 0.00 0.00 0.02 0.07 0.17 0.31 0.48 0.61 0.59 0.55 0.60 0.69 0.71 0.70 0.71 0.78 0.84 0.84 0.77 0.70 0.75 0.80 0.74 0.59 0.47 0.43 0.44 0.45 0.43 0.38 0.34 0.34 0.35 0.34 0.34 0.34 0.33 0.35"}, "peaks_in_eV_(and_Mb)": {"r²SCAN, whole hole": "533.2 (0.65), 537.8 (0.92), 539.9 (0.84)", "r²SCAN, half a hole": "533.2 (0.61), 537.7 (1.05), 540.0 (1.10)", "LAK, whole hole": "533.1 (0.61), 537.8 (0.85), 540.0 (0.80)"}, "edge_eV": {"r²SCAN, whole hole": 531.89, "r²SCAN, half a hole": 531.76, "LAK, whole hole": 531.81}, "mean_energy_eV": {"r²SCAN, whole hole": 538.95, "r²SCAN, half a hole": 539.32, "LAK, whole hole": 538.93}}, "absorption_with_the_defect": {"cross-section_in_Mb_at_every_0.5_eV_from_528_eV": {"r²SCAN, whole hole": "0.00 0.00 0.00 0.00 0.00 0.00 0.01 0.08 0.18 0.30 0.57 0.92 1.06 1.07 1.02 1.03 1.00 0.91 0.83 0.84 0.88 0.78 0.64 0.57 0.50 0.40 0.34 0.34 0.35 0.35 0.36 0.38 0.36 0.32 0.30 0.28 0.29 0.31 0.32 0.32 0.32", "r²SCAN, half a hole": "0.00 0.00 0.00 0.00 0.00 0.00 0.03 0.09 0.21 0.36 0.58 0.81 0.92 0.92 0.95 1.07 1.15 1.07 1.04 1.17 1.18 1.05 0.92 0.79 0.64 0.52 0.47 0.47 0.45 0.45 0.47 0.46 0.42 0.38 0.35 0.34 0.35 0.35 0.36 0.35 0.35", "LAK, whole hole": "0.00 0.00 0.00 0.00 0.00 0.00 0.02 0.10 0.20 0.34 0.63 0.90 1.00 1.02 1.00 1.03 1.00 0.88 0.76 0.80 0.84 0.74 0.61 0.54 0.46 0.38 0.33 0.33 0.35 0.35 0.36 0.37 0.35 0.31 0.29 0.28 0.30 0.31 0.31 0.32 0.31"}, "peaks_in_eV_(and_Mb)": {"r²SCAN, whole hole": "534.3 (1.07), 537.9 (0.89), 543.5 (0.38)", "r²SCAN, half a hole": "536.0 (1.15), 537.8 (1.20)", "LAK, whole hole": "535.6 (1.03), 537.9 (0.85), 543.5 (0.37)"}, "edge_eV": {"r²SCAN, whole hole": 532.33, "r²SCAN, half a hole": 532.14, "LAK, whole hole": 532.24}, "mean_energy_eV": {"r²SCAN, whole hole": 538.3, "r²SCAN, half a hole": 538.58, "LAK, whole hole": 538.27}}, "change_from_the_perfect_film_eV": {"edge": {"r²SCAN, whole hole": 0.44, "r²SCAN, half a hole": 0.38, "LAK, whole hole": 0.44}, "mean energy": {"r²SCAN, whole hole": -0.65, "r²SCAN, half a hole": -0.73, "LAK, whole hole": -0.66}}, "run_times": ["r²SCAN ground state, with core levels and field gradients, in VASP, 2 runs (161 to 162 atoms): 575 to 741 s each on 16 vCPUs (AMD EPYC).", "r²SCAN single point with a core hole, and its absorption at that density, in VASP, 2 runs (161 to 162 atoms): 1,914 to 2,011 s each on 16 vCPUs (Intel Xeon).", "r²SCAN single point with half a core hole, and its absorption at that density, in VASP, 2 runs (161 to 162 atoms): 2,162 to 2,273 s each on 16 vCPUs (AMD EPYC).", "LAK single point with a core hole, and its absorption at that density, in VASP, 2 runs (161 to 162 atoms): 1,976 to 2,799 s each on 16 vCPUs (AMD EPYC, Intel Xeon).", "LAK ground state, with core levels and field gradients, in VASP, 2 runs (161 to 162 atoms): 690 to 1,009 s each on 16 vCPUs (AMD EPYC, Intel Xeon)."]}